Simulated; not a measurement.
{"formula": "NbFe4Ru", "space_group": "F-43m", "property": "surface energy and work function", "of": {"face": "(1 1 1)", "terminations": ["Ru, with Fe at 0.49 Å beneath it as cut", "3 Fe, with Nb at 1.47 Å beneath it as cut"]}, "method": {"name": "r²SCAN on a slab", "program": "dft", "known_error": "In our r²SCAN tests on four faces of Fe and Ni, work functions were 0.25 to 1.0 eV too low, and Fe's mean surface energy matched measurement; other magnets' are untested."}, "notes": ["The slab was started in the crystal's magnetic order, and no other was tried at the face.", "The surface stress is rough: in our test on one face of a metal, it went from 0.8 to 1.9 N/m with the mesh and the thickness.", "The moments are sizes, for each element's outermost atoms, however deep those lie. Each is within a sphere whose radius is about 0.4 of its atom's shortest bond, so a change in that bond at the face changes the value by that alone.", "The cut breaks 29.9 Fe–Ru (2.82 Å), 14.9 Fe–Fe (2.40 Å), 14.9 Nb–Fe (2.82 Å) and 5.0 Nb–Ru (2.95 Å) bonds per nm², for the two new faces together.", "The slab's two sides differ, so its energy and stress are their means, and any pair of numbers is in the order of the terminations.", "The slab is bare and stoichiometric. A learned potential (PET-OMat) chose its cut and starting positions, from which r²SCAN relaxed it, with its middle held. A reconstruction may have been missed, and no other thickness was tried.", "The remaining notes are on the crystal's structure and ground state.", "r²SCAN puts the magnetic metals Cr, Fe and Co too low in energy beside many of their compounds, so one that has been made can seem unstable, most of all where that element is among its competing phases.", "r²SCAN can give a metal moments that are too large, or that the real one lacks, and can choose the wrong order."], "caution": "The crystal's structure or ground state is in some doubt; see the notes after the results.", "structure": {"cell": {"a": 6.812}, "sites": [["Nb", "4a", 0, 0, 0], ["Fe", "16e", 0.6248, 0.6248, 0.6248], ["Ru", "4c", 0.25, 0.25, 0.25]], "relaxed_in": "r²SCAN", "starting_structure": "a calculated one from the Alexandria database", "slab": {"atoms": 18, "thickness_A": 11.8, "surface_cell": {"a": 4.82, "b": 4.82, "gamma": 120.0}}}, "values": {"mean_surface_energy_J_per_m2": 2.62, "work_function_eV": [4.68, 4.44], "mean_tensile_surface_stress_averaged_over_directions_N_per_m": 1.8, "outer_atoms_move_out_from_slab_middle_A": [{"Ru": -0.28}, {"Fe": -0.02}], "moment_within_spheres_of_topmost_atoms_μB": [{"Ru": 1.25, "Fe": 3.19, "Nb": 0.62}, {"Ru": 1.38, "Fe": 2.92, "Nb": 0.63}], "their_moment_within_spheres_in_the_crystal_μB": [{"Ru": 1.41, "Fe": 2.73, "Nb": 0.56}, {"Ru": 1.41, "Fe": 2.73, "Nb": 0.56}]}, "ground_state": {"method": "r²SCAN", "program": "dft", "energy_above_hull_meV_per_atom": 70, "magnetic_order": "ferrimagnetic"}, "notes_on_the_results": {"notes": ["Another cut of this face gives 2.71 J/m², as the mean of its two sides.", "The remaining notes are on the crystal's structure and ground state.", "The ground state leaves out spin–orbit coupling, which is strong on Ru, and can change or remove the moments, and with them the order and any gap."]}, "run_times": {"this_property": ["The learned potential PET-OMat, first guess at the structure, which DFT may not use (6 atoms): 10 s on 4 vCPUs (Intel Xeon).", "The learned potential PET-OMat, screening and relaxations of candidate slabs, 3 runs (at most 96 atoms): from 31 s (1 face) to 2.4 min (7 faces) on 16 vCPUs, summing to 3.6 min.", "r²SCAN relaxation in a fixed cell, 8 runs (spin-polarised, cell with vacuum): from 35 s (18 atoms, 64 k-points, 4 steps) to 6.9 min (60 atoms, 24 k-points, 5 steps) on 16 vCPUs (Intel Xeon), summing to 27 min.", "r²SCAN single point, 12 runs (spin-polarised): from 73 s (18 atoms, 144 k-points, cell with vacuum) to 13 min (60 atoms, 49 k-points, cell with vacuum) on 16 vCPUs, summing to 50 min.", "r²SCAN single point, 2 runs (6 atoms, spin-polarised): 3.8 min (2,448 k-points) and 4.4 min (2,880 k-points) on 4 vCPUs (Intel Xeon).", "Together these used 22 vCPU-hours.", "These runs were for 8 cuts of its faces together."]}}